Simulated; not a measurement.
{"series": "Mn (in place of Al) paired with another guest in Al", "what_changes": "the other guest", "about": "These values are gathered from the members' own records, and the series may have further members that aren't given here. A pair of members is compared in the methods that have both. The methods disagree on it if two put it in opposite orders, each by more than any stated margin, and it's otherwise too close to tell if one is within that margin. Signs are counted likewise. A percentage is null where the mean size is within the margin. Agreement between methods doesn't show that they're right.", "quantities": [{"quantity": "the greatest binding energy among the forms calculated, positive where the two attract, in eV", "methods_and_checks": ["Plane-wave PAW DFT in VASP 6.6.1, at 0 K and with no zero-point energy, in one periodic supercell of the ideal crystal. The learned potential PET-MAD proposed starts, and r²SCAN relaxed them. PBEsol and RPBE are single points on those structures, scaled to each one's own volume, and might themselves prefer others. r²SCAN is corrected to a denser k-mesh, on which the other two ran self-consistently. All three share r²SCAN's correction for elastic images. Against five measured pairs of substitutional metals in Cu and Ag, r²SCAN's mean error is 0.03 eV (29%), and it missed our mark on their differences, so close members may be out of order. It binds six measured pairs with interstitial guests in Nb and Ta 8 to 80% too weakly, which met our mark for two interstitials, and missed it for an interstitial with a substitutional guest. Compounds haven't been checked. In three tests in Al and Cu, a larger cell moved r²SCAN's values by 0.001 to 0.08 eV (2 to 60%)."], "members": [{"member": "F (off-centre in a vacancy of Al)", "note": "r²SCAN's are 3.41 Å apart. Its own record lists doubts.", "r²SCAN": 0.062, "PBEsol": 0.085, "RPBE": 0.061}, {"member": "H (between the sites)", "note": "r²SCAN's are 1.73 Å apart. Its own record lists doubts.", "r²SCAN": 0.1, "PBEsol": 0.245, "RPBE": 0.121}, {"member": "Mn (in place of Al)", "note": "r²SCAN's are 4.87 Å apart. Its own record lists doubts.", "r²SCAN": 0.051, "PBEsol": 0.073, "RPBE": 0.059}, {"member": "N (between the sites)", "note": "r²SCAN's are 4.33 Å apart. Its own record lists doubts.", "r²SCAN": 0.057, "PBEsol": 0.067, "RPBE": 0.051}, {"member": "O (between the sites)", "note": "r²SCAN's are 4.35 Å apart. Its own record lists doubts.", "r²SCAN": 0.038, "PBEsol": 0.037, "RPBE": 0.026}, {"member": "Ti (in place of Al)", "note": "r²SCAN's are 3.92 Å apart. Its own record lists doubts.", "r²SCAN": 0.039, "PBEsol": 0.064, "RPBE": 0.049}], "agreement": {"margin": 0.02, "all methods": {"on_each_member's_sign": {"agree": 6, "disagree": 0}, "on_each_pair's_order": {"agree": 6, "disagree": 0, "too_close_to_tell": 9}}, "PBEsol against r²SCAN": {"on_each_member's_sign": {"agree": 6, "disagree": 0}, "on_each_pair's_order": {"agree": 7, "disagree": 0, "too_close_to_tell": 8}, "mean_difference": 0.0373, "mean_absolute_difference_as_percent_of_the_mean_size": 65.1, "mean_absolute_difference_in_changes_between_members_as_percent_of_their_mean_size": 201.6}, "RPBE against r²SCAN": {"on_each_member's_sign": {"agree": 6, "disagree": 0}, "on_each_pair's_order": {"agree": 6, "disagree": 0, "too_close_to_tell": 9}, "mean_difference": 0.00333, "mean_absolute_difference_as_percent_of_the_mean_size": 16.7, "mean_absolute_difference_in_changes_between_members_as_percent_of_their_mean_size": 57.7}}}, {"quantity": "the binding energy of the closest form calculated (r²SCAN's lowest of any within 0.15 Å of the least distance), positive where the two attract, in eV", "methods_and_checks": ["Plane-wave PAW DFT in VASP 6.6.1, at 0 K and with no zero-point energy, in one periodic supercell of the ideal crystal. The learned potential PET-MAD proposed starts, and r²SCAN relaxed them. PBEsol and RPBE are single points on those structures, scaled to each one's own volume, and might themselves prefer others. r²SCAN is corrected to a denser k-mesh, on which the other two ran self-consistently. All three share r²SCAN's correction for elastic images. Against five measured pairs of substitutional metals in Cu and Ag, r²SCAN's mean error is 0.03 eV (29%), and it missed our mark on their differences, so close members may be out of order. It binds six measured pairs with interstitial guests in Nb and Ta 8 to 80% too weakly, which met our mark for two interstitials, and missed it for an interstitial with a substitutional guest. Compounds haven't been checked. In three tests in Al and Cu, a larger cell moved r²SCAN's values by 0.001 to 0.08 eV (2 to 60%)."], "members": [{"member": "F (off-centre in a vacancy of Al)", "note": "r²SCAN's are 3.41 Å apart. Its own record lists doubts.", "r²SCAN": 0.062, "PBEsol": 0.085, "RPBE": 0.061}, {"member": "H (between the sites)", "note": "r²SCAN's are 1.73 Å apart. Its own record lists doubts.", "r²SCAN": 0.1, "PBEsol": 0.143, "RPBE": 0.096}, {"member": "Mn (in place of Al)", "note": "r²SCAN's are 2.86 Å apart. Its own record lists doubts.", "r²SCAN": -0.028, "PBEsol": -0.007, "RPBE": -0.013}, {"member": "N (between the sites)", "note": "r²SCAN's are 1.93 Å apart. Its own record lists doubts.", "r²SCAN": -0.398, "PBEsol": -0.382, "RPBE": -0.388}, {"member": "O (between the sites)", "note": "r²SCAN's are 2.06 Å apart. Its own record lists doubts.", "r²SCAN": -0.332, "PBEsol": -0.394, "RPBE": -0.354}, {"member": "Ti (in place of Al)", "note": "r²SCAN's are 2.89 Å apart. Its own record lists doubts.", "r²SCAN": -0.098, "PBEsol": -0.088, "RPBE": -0.088}], "agreement": {"margin": 0.02, "all methods": {"on_each_member's_sign": {"agree": 5, "disagree": 0, "too_close_to_tell": 1}, "on_each_pair's_order": {"agree": 14, "disagree": 0, "too_close_to_tell": 1}}, "PBEsol against r²SCAN": {"on_each_member's_sign": {"agree": 5, "disagree": 0, "too_close_to_tell": 1}, "on_each_pair's_order": {"agree": 14, "disagree": 0, "too_close_to_tell": 1}, "mean_difference": 0.0085, "mean_absolute_difference_as_percent_of_the_mean_size": 17.2, "mean_absolute_difference_in_changes_between_members_as_percent_of_their_mean_size": 15.2}, "RPBE against r²SCAN": {"on_each_member's_sign": {"agree": 5, "disagree": 0, "too_close_to_tell": 1}, "on_each_pair's_order": {"agree": 15, "disagree": 0}, "mean_difference": 0.00133, "mean_absolute_difference_as_percent_of_the_mean_size": 6.1, "mean_absolute_difference_in_changes_between_members_as_percent_of_their_mean_size": 6.4}}}]}